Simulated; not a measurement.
{"formula": "IrHCl6", "space_group": "C2/m", "property": "plasma frequency and Fermi velocity", "method": {"name": "r²SCAN+rVV10", "program": "The DFT code and BoltzTraP2 26.3.1", "known_error": "In our tests on 28 metals, its plasma frequencies missed the measured ones by 13% in the median and were mostly too high, most of all in the magnets Fe and FeSn, at 1.7 and 2.6 times the measured."}, "notes": ["BoltzTraP2 interpolated the bands from 476 irreducible k-points. The sums over the Fermi surface are at 300 K, without spin–orbit coupling. The plasma frequency is Drude's, unscreened. All electrons are taken to have one mean free path λ, which isn't calculated. Correlations that make electrons heavier are left out.", "These are the figures of the magnetic order that is given, and can change much with that order.", "The remaining notes are on the crystal's structure and ground state.", "The ground state's two gaps alone don't show whether spin–orbit coupling has inverted the bands.", "Without a U, r²SCAN+rVV10 can turn an insulating oxide or halide with moments into a metal.", "The magnetic orders were compared without spin–orbit coupling, which is strong on Ir, and can change which is lowest.", "r²SCAN+rVV10 can give a metal moments that are too large, or that the real one lacks, and can choose the wrong order."], "caution": "The crystal's structure or ground state is in some doubt; see the notes after the results.", "values": {"plasma_frequency_eV": 0.45, "rms_fermi_velocity_1e5_m_per_s": 0.65, "resistivity_times_mean_free_path_1e-16_ohm_m2": 161, "lowest_plasma_frequency_eV": 0.33, "highest_plasma_frequency_eV": 0.51, "resistivity_times_mean_free_path_along_best_axis_1e-16_ohm_m2": 128, "resistivity_times_mean_free_path_along_worst_axis_1e-16_ohm_m2": 274}, "structure": {"cell": {"a": 6.093, "b": 10.296, "c": 5.979, "beta": 113.24}, "sites": [["Ir", "2a", 0, 0, 0], ["H", "2c", 0, 0, 0.5], ["Cl", "4i", 0.216, 0, 0.751], ["Cl", "8j", 0.2456, 0.1575, 0.2373]], "relaxed_in": "r²SCAN+rVV10", "starting_structure": "a calculated one from the Alexandria database"}, "ground_state": {"method": "r²SCAN+rVV10", "program": "dft", "energy_above_hull_meV_per_atom": 40, "magnetic_order": "antiferromagnetic", "kind_of_order_is_decided_in_this_method": false}, "notes_on_the_results": {"notes": ["The plasma frequency is 0.51 eV along b, 0.49 at 18° from the normal to the ab plane and 0.33 at 18° from a, with a root mean square of 0.45. On their own k-mesh, these sums have 0.40 states per eV and atom at the Fermi level.", "The resistivity times λ is 128 × 10⁻¹⁶ Ω m² along b, 140 at 19° from the normal to the ab plane and 274 at 19° from a, with a harmonic mean of 161.", "The remaining notes are on the crystal's structure and ground state.", "The magnetic order is undecided, since the lowest states are too close to rank with confidence.", "By the formula's charges, its Ir has four 5d electrons, and in an octahedron spin–orbit coupling usually leaves such an ion with no moment (J = 0). So the real crystal may well have no moments on Ir, and no order of them. In our tests K₂OsBr₆ and Ba₂YIrO₆ kept their moments even with the coupling, though both are really non-magnetic (Warzanowski et al., doi:10.1103/PhysRevB.108.125120, 2023; and Hammerath et al., arXiv:1707.06027, 2017)."]}, "run_times": {"this_property": ["r²SCAN+rVV10 single point with band energies, 5 runs (16 atoms, 324 k-points, spin-polarised): from 34 s (bands at 67 k-points) to 82 s (bands at 320 k-points) on 16 vCPUs (Intel Xeon), summing to 4.6 min.", "BoltzTraP2, band interpolation and Boltzmann transport, 3 runs (16 atoms, 10 bands): from 4 s (67 irreducible k-points) to 4 s (476 irreducible k-points) on 4 vCPUs (AMD EPYC), summing to 12 s.", "Together these used 75 vCPU-minutes."]}}